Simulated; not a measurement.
{"formula": "CsNp(SO4)2", "space_group": "P2_1/c", "property": "electric field gradients and quadrupole couplings", "method": {"name": "r²SCAN+U (U = 1 eV on Np)", "program": "dft", "known_error": "In our tests on 74 crystals, none a known magnet or with a U, 83 quadrupole couplings lay typically 10% from the measured ones, but small ones can be far off, and in four salts with nearly degenerate d orbitals Fe's Mössbauer splittings were mostly 1.6 to 3 times too large."}, "notes": ["The gradients are for atoms at rest. Vzz is the tensor's principal value of largest size. A coupling is the size of eQVzz/h, for the isotope's tabulated quadrupole moment Q (Stone, IAEA, INDC(NDS)-0833, 2021). A site's number counts its element's sites in the structure's order.", "Spin–orbit coupling is left out, which can move the gradients at and beside Np. In our tests it moved some heavy elements' by next to nothing, and Bi's in Bi₂Se₃ by over half.", "The gradients are those of the magnetic state, whose order, uneven filling of the orbitals or slight distortion can give a site a gradient or an asymmetry that the structure's symmetry forbids. Where it makes a site's atoms differ, the largest is given. An NQR line leaves out the hyperfine field of that order, which would split it.", "The remaining notes are on the crystal's structure and ground state.", "The ground state's moments on neptunium are the spins alone, without the orbital moments that spin–orbit coupling brings. The real moments on neptunium, and their order, may be quite different, or they may vanish.", "With spin–orbit coupling a gap in r²SCAN+U is usually too narrow, so it needn't be nearer the real one than the gap without.", "r²SCAN+U can choose the wrong magnetic order, or give one to a crystal that really has none."], "caution": "Some of these results are doubtful; see the notes after them.", "structure": {"cell": {"a": 5.439, "b": 14.623, "c": 10.706, "beta": 119.33}, "sites": [["Cs", "4e", 0.1703, 0.259, 0.4233], ["Np", "4e", 0.4233, 0.0004, 0.7324], ["S", "4e", 0.1512, 0.5794, 0.4091], ["S", "4e", 0.1868, 0.5964, 0.9223], ["O", "4e", 0.1016, 0.1356, 0.6536], ["O", "4e", 0.1608, 0.005, 0.4311], ["O", "4e", 0.1546, 0.0979, 0.1561], ["O", "4e", 0.2015, 0.0183, 0.8915], ["O", "4e", 0.2735, 0.6326, 0.3344], ["O", "4e", 0.2886, 0.6043, 0.5626], ["O", "4e", 0.3386, 0.6326, 0.0704], ["O", "4e", 0.3415, 0.6182, 0.8452]], "relaxed_in": "r²SCAN+U (U = 1 eV on Np)", "starting_structure": "a measured one from the Crystallography Open Database"}, "values": {"sites": {"Cs": {"Vzz_1e21_V_per_m2": -1.73, "asymmetry": 0.9, "isotope": "133Cs", "quadrupole_coupling_size_MHz": 0.144, "highest_NQR_line_MHz": 0.028}, "Np": {"Vzz_1e21_V_per_m2": null}, "S1": {"Vzz_1e21_V_per_m2": 0.44, "asymmetry": 0.58, "isotope": "33S", "quadrupole_coupling_size_MHz": 0.737, "highest_NQR_line_MHz": 0.389}, "S2": {"Vzz_1e21_V_per_m2": 1.08, "asymmetry": 0.37, "isotope": "33S", "quadrupole_coupling_size_MHz": 1.81, "highest_NQR_line_MHz": 0.927}, "O1": {"Vzz_1e21_V_per_m2": 13.0, "asymmetry": 0.22, "Vzz_axis": "towards a neighbouring S", "isotope": "17O", "quadrupole_coupling_size_MHz": 8.02, "highest_NQR_line_MHz": 2.38}, "O2": {"Vzz_1e21_V_per_m2": 12.6, "asymmetry": 0.21, "Vzz_axis": "towards a neighbouring S", "isotope": "17O", "quadrupole_coupling_size_MHz": 7.8, "highest_NQR_line_MHz": 2.32}, "O3": {"Vzz_1e21_V_per_m2": 13.4, "asymmetry": 0.16, "Vzz_axis": "towards a neighbouring S", "isotope": "17O", "quadrupole_coupling_size_MHz": 8.29, "highest_NQR_line_MHz": 2.47}, "O4": {"Vzz_1e21_V_per_m2": 12.7, "asymmetry": 0.19, "Vzz_axis": "towards a neighbouring S", "isotope": "17O", "quadrupole_coupling_size_MHz": 7.89, "highest_NQR_line_MHz": 2.35}, "O5": {"Vzz_1e21_V_per_m2": 12.8, "asymmetry": 0.16, "Vzz_axis": "towards a neighbouring S", "isotope": "17O", "quadrupole_coupling_size_MHz": 7.93, "highest_NQR_line_MHz": 2.37}, "O6": {"Vzz_1e21_V_per_m2": 13.4, "asymmetry": 0.21, "Vzz_axis": "towards a neighbouring S", "isotope": "17O", "quadrupole_coupling_size_MHz": 8.27, "highest_NQR_line_MHz": 2.46}, "O7": {"Vzz_1e21_V_per_m2": 12.6, "asymmetry": 0.18, "Vzz_axis": "towards a neighbouring S", "isotope": "17O", "quadrupole_coupling_size_MHz": 7.82, "highest_NQR_line_MHz": 2.33}, "O8": {"Vzz_1e21_V_per_m2": 13.1, "asymmetry": 0.17, "Vzz_axis": "towards a neighbouring S", "isotope": "17O", "quadrupole_coupling_size_MHz": 8.12, "highest_NQR_line_MHz": 2.42}}}, "ground_state": {"method": "r²SCAN+U", "program": "dft", "energy_above_hull_meV_per_atom": 0, "magnetic_order": "ferromagnetic", "kind_of_order_is_decided_in_this_method": false}, "notes_on_the_results": {"notes": ["In 10²¹ V/m², Vzz comes out as −27.0 (asymmetry 0.27) at Np. That isn't given as a value, since the f shell may be partly filled, and this calculation can't be relied on for which of its orbitals are filled.", "By Löwdin's projections, O3's p orbital along the axis of Vzz holds 1.43 electrons, and the two across it 1.77 each on average; O6's p orbital along the axis of Vzz holds 1.43 electrons, and the two across it 1.76 each on average; O8's p orbital along the axis of Vzz holds 1.43 electrons, and the two across it 1.76 each on average. These counts move charge from anions to cations, so they compare only between sites with like neighbours, and to about 0.03 electron. In our tests such counts followed large changes of a gradient, but not always those of about 10%.", "Where the asymmetry is near 1, Vzz's sign and axis say little.", "The remaining notes are on the crystal's structure and ground state.", "The magnetic order is undecided, since the lowest states are too close to rank with confidence.", "The electrons with a U may settle in several states, and this is the lowest that a search found in this cell.", "The ground state's band edges weren't searched for again with spin–orbit coupling, so its gap with that may be too wide."]}, "run_times": {"this_property": ["r²SCAN+U single point with electric field gradients (48 atoms, 56 k-points, spin-polarised): 2.5 min on 16 vCPUs (AMD EPYC).", "r²SCAN+U single point (48 atoms, 56 k-points, spin-polarised): 2.7 min on 16 vCPUs (AMD EPYC).", "Together these used 84 vCPU-minutes."]}}